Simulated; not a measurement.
{"material": "amorphous La₂O₃", "defect": "Fe in place of La", "method": "These results are calculated by density functional theory, in the hybrid HSE06 unless a key names another functional. The film is modelled by 6 periodic cells, with no surface, which were chosen from 9 for a low energy and a wide gap. First the learned potential PET-MAD-S 1.6 quenched them from the melt at about 400 K/ps, with springs to keep hot anions from pairing. r²SCAN then aged each by keeping whichever of over 100 local disturbances lowered it, and r²SCAN+rVV10 relaxed it to zero stress. Plain r²SCAN then relaxed its atoms once more. Each site is a random La atom of a cell. The film only relaxes about the defect, and isn't melted or annealed with it, so an impurity that was there during growth may be bonded otherwise. Our plane-wave PAW DFT code relaxed each charge at fixed volume and spin, first in r²SCAN (500 eV) from distorted starts and from the neighbouring charges' structures, and then in HSE06 (450 eV) from the best of those, at Γ. Spin–orbit coupling and zero-point motion are left out. Charged cells have Kumagai and Oba's correction, and vertical levels that of Gake et al., both in our own code, with the film's dielectric constants from perturbation theory in r²SCAN, at Γ in one to three of its cells.", "known_error": "In our tests, mostly on vacancies, H and main-group guests in oxides and nitrides, a site's thermodynamic level in HSE06 moved by 0.05 eV in VASP at the same structures (root mean square), by 0.2 in a cell four times as large, and by 0.2 with 60% more starts, which moved a mean of six sites by 0.1. Most hardly moved, and a few by 1 eV or more. Those starts moved HSE06's vertical levels by 0.4 eV, and formation energies in both HSE06 and r²SCAN by 0.2, apart from two sites in Si₃N₄. Where we compared them, HSE06's gaps of such cells lay from about 1.5 eV under measured ones (SiO₂ and AlN) to about 1 over (Nb₂O₅), so whether a level near an edge is in a real film's gap isn't settled.", "check_against_measurements": "In HSE06, eleven vertical levels in amorphous oxides were 0.9 eV from measured absorption, photoemission and detrapping energies (root mean square), which misses our bar of 0.6, though an absorption also has the attraction that these leave out. The error in a change was 1.2 eV, against 2.1 for predicting none. HSE06's thermodynamic levels in two silicate glasses failed against redox potentials in melts: under 80% of pairs were in order, and changes were worse than predicting none. A melt compensates each charge and these cells don't, and the errors follow the defect's charge, by about 1 eV for each unit.", "definitions": "A level is the Fermi level at which two relaxed charges are equal in energy, whatever barrier lies between them. A vertical level keeps the atoms of its first charge, and has no attraction between electron and hole. Each method's edges are its own highest filled and lowest empty levels of the same cell with nothing added. They can be tail states, and they and the film's own traps can lie on the miscoordinated atoms that a fast quench leaves. U is the level at which a charge gains an electron less that at which it loses one. It is given only at sites where every carrier is on or beside the defect, and the spin on the Fe changes in both steps with no bond between anions made or broken, so its mean needn't be the difference of the mean levels. A carrier counts as spread if under about half of it lies in a sphere of 15 atoms' volume. So small a cell can't hold a shallow, hydrogen-like state. A state with no unpaired electron is spin-restricted. Each method has its own state of each charge, which is the lowest that it found, except that one with a spread carrier has to be 0.7 eV lower to count, and one with a carrier trapped elsewhere 0.5 eV. Charges that weren't tried can be lower, as the film itself can trap further carriers. A bond is any contact within 0.45 Å of the covalent radii's sum that no third atom bridges at over 80°. Formation energies have the Fermi level at the method's own valence edge, and exchange atoms with bcc Fe and double hcp La. They leave out what the glass itself gained, where undoing the defect shows a gain. If the Fe held all the change, its formal valence would be the charge plus 3. An atom's spin or share is that in its Voronoi cell.", "charges_tried": ["+1", "0", "−1", "−2"], "site": "4 of 6", "place_angstrom": [7.86, 2.36, 2.75], "bonds_of_the_La_that_was_there_in_r2scan": "O at 2.37, O at 2.41, O at 2.42, O at 2.42, O at 2.60, O at 2.67 Å", "the_host_cells_atoms_by_number_of_bonds_in_r2scan": {"La": {"5": 1, "6": 29, "7": 12}, "O": {"3": 2, "4": 48, "5": 13}}, "structure_before_relaxing_made_from_the_r2scan_host": {"lattice_angstrom": [[11.757, 0.444, 0.135], [0.454, 12.668, -0.64], [0.139, -0.635, 12.331]], "positions_angstrom": {"La1": [8.71, 5.43, 1.19], "La2": [9.55, 11.95, 7.87], "La3": [1.95, 3.36, 6.98], "La4": [11.93, 8.4, 2.04], "La5": [4.25, 1.99, 0.21], "La6": [7.84, 1.66, 11.31], "La7": [10.74, 0.7, 5.07], "La8": [5.92, 7.7, 11.26], "La9": [7.96, 8.59, 8.49], "La10": [1.58, 0.22, 9.69], "La11": [5.89, 8.88, 5.01], "La12": [4.77, 3.44, 4.09], "La13": [8.48, 4.96, 9.33], "La14": [11.64, 6.86, 7.69], "La15": [9.58, 9.23, 5.08], "La16": [0.75, 4.05, 10.49], "La17": [1.77, 1.39, 3.23], "La18": [6.97, 2.6, 7.31], "La19": [8.02, 5.66, 5.15], "La20": [7.64, 12.29, 4.85], "La21": [10.27, 7.35, 11.23], "La22": [2.16, 4.77, 1.53], "La23": [5.25, -0.96, 9.1], "La24": [11.74, 10.65, 10.45], "La25": [5.3, 6.48, 2.18], "La26": [1.14, 10.42, 6.13], "La27": [3.4, 10.69, 11.77], "La28": [4.45, 4.34, 10.56], "La29": [5.99, 12.09, 1.92], "La30": [3.02, 10.23, 2.89], "La31": [3.41, 8.79, 8.27], "La32": [8.03, 10.83, 11.3], "La33": [2.44, 7.03, 4.78], "La34": [10.4, 11.67, 1.53], "La35": [8.1, 8.89, 1.88], "La36": [10.56, 2.59, 7.92], "La37": [-0.41, 4.47, 4.18], "La38": [3.42, 0.09, 6.18], "La39": [2.16, 7.85, -0.99], "La40": [11.33, 1.46, 12.9], "La41": [5.42, 6.02, 7.64], "O42": [1.22, 5.28, 5.9], "O43": [2.26, 9.37, 10.19], "O44": [12.27, 3.6, 2.28], "O45": [11.42, 0.79, 2.72], "O46": [8.13, 8.54, 11.21], "O47": [9.83, 7.42, 1.35], "O48": [8.14, 11.16, 1.25], "O49": [3.04, 2.19, 5.17], "O50": [7.15, 7.37, 3.6], "O51": [9.23, 4.46, 3.45], "O52": [9.61, 6.99, 8.87], "O53": [2.68, 3.68, -0.59], "O54": [0.21, 11.49, 8.22], "O55": [11.57, 2.82, 5.55], "O56": [4.14, 5.89, 12.44], "O57": [7.67, 10.12, 3.98], "O58": [8.8, 4.18, 7.06], "O59": [11.78, 2.26, 10.63], "O60": [3.45, 11.12, 7.32], "O61": [9.78, 4.99, 11.3], "O62": [6.14, 4.03, 8.84], "O63": [3.19, -0.22, 2.12], "O64": [0.87, 6.11, 3.08], "O65": [4.05, 6.95, 9.64], "O66": [11.14, 9.86, 0.01], "O67": [1.39, 9.01, 4.0], "O68": [4.2, 7.62, 6.37], "O69": [7.09, 7.39, 6.56], "O70": [13.69, 14.31, 7.12], "O71": [5.5, 10.52, 0.1], "O72": [5.76, 9.51, 9.17], "O73": [6.49, 4.34, 2.66], "O74": [6.12, 1.35, 4.09], "O75": [7.22, -0.28, 10.12], "O76": [0.99, 5.61, 12.44], "O77": [6.4, 1.03, 0.96], "O78": [5.87, 2.76, 11.55], "O79": [8.88, 1.02, 6.71], "O80": [3.78, -0.25, 10.81], "O81": [12.29, 7.08, 9.96], "O82": [5.61, 0.5, 7.2], "O83": [6.84, 6.63, 9.42], "O84": [1.34, 8.31, 6.98], "O85": [6.98, 7.05, 0.62], "O86": [3.42, 2.74, 2.22], "O87": [8.81, 0.43, 3.86], "O88": [9.71, -0.54, 12.38], "O89": [10.12, 6.95, 5.48], "O90": [10.69, 11.2, 5.74], "O91": [6.01, 4.39, 5.95], "O92": [0.95, -0.69, 11.87], "O93": [3.63, 5.39, 3.43], "O94": [8.66, 2.35, 9.26], "O95": [4.29, 8.31, 3.43], "O96": [7.96, 10.53, 6.83], "O97": [9.0, 3.03, 0.78], "O98": [5.02, 11.23, 4.12], "O99": [2.27, 9.46, 0.83], "O100": [10.22, 9.7, 2.94], "O101": [9.67, 10.15, 9.38], "O102": [11.62, 4.51, 8.41], "O103": [2.73, 4.11, 9.02], "O104": [1.92, 11.98, 4.32], "Fe105": [7.86, 2.36, 2.75]}}, "gap_in_hse06_ev": 4.81, "gap_in_r2scan_ev": 3.78, "levels": [{"charges": "+1/0", "above_valence_edge_in_hse06_ev": 1.16, "below_conduction_edge_in_hse06_ev": 3.65, "above_valence_edge_in_r2scan_ev": 1.02}, {"charges": "0/−1", "above_valence_edge_in_hse06_ev": 2.66, "below_conduction_edge_in_hse06_ev": 2.16, "above_valence_edge_in_r2scan_ev": 2.12}, {"charges": "−1/−2", "above_valence_edge_in_hse06_ev": 3.97, "below_conduction_edge_in_hse06_ev": 0.84, "above_valence_edge_in_r2scan_ev": 3.05}], "vertical_levels": [{"from_charge": "+1", "to_charge": "0", "above_valence_edge_in_hse06_ev": 2.59, "below_conduction_edge_in_hse06_ev": 2.22}, {"from_charge": "0", "to_charge": "+1", "above_valence_edge_in_hse06_ev": -0.02, "below_conduction_edge_in_hse06_ev": 4.83, "notes_on_hse06": ["Here it lies within the valence band."]}, {"from_charge": "0", "to_charge": "−1", "above_valence_edge_in_hse06_ev": 4.04, "below_conduction_edge_in_hse06_ev": 0.78}, {"from_charge": "−1", "to_charge": "0", "above_valence_edge_in_hse06_ev": 0.93, "below_conduction_edge_in_hse06_ev": 3.89}, {"from_charge": "−2", "to_charge": "−1", "above_valence_edge_in_hse06_ev": 2.17, "below_conduction_edge_in_hse06_ev": 2.64}], "u_by_charge_in_hse06_ev": {"0": 1.5, "−1": 1.31}, "states_in_hse06": [{"charge": "+1", "unpaired_electrons": 4, "carriers": "on or beside the defect", "lowest_of_the_charges_tried_at_fermi_levels": "below 1.16 eV", "formation_energy_in_r2scan_ev": 4.42, "correction_included_in_hse06_ev": -0.11, "bonds_of_the_added_Fe": "O at 1.78, O at 1.79, O at 1.80, O at 1.81 Å", "atoms_with_most_spin": [{"atom": "Fe105", "spin": 3.4}, {"atom": "O97", "spin": 0.16, "from_the_added_atom_angstrom": 1.8, "bonds": "Fe at 1.78, La at 2.56, La at 2.69, La at 2.74 Å"}, {"atom": "O87", "spin": 0.15, "from_the_added_atom_angstrom": 1.8, "bonds": "Fe at 1.79, La at 2.39, La at 2.56, La at 2.75 Å"}, {"atom": "O77", "spin": 0.13, "from_the_added_atom_angstrom": 1.8, "bonds": "Fe at 1.81, La at 2.55, La at 2.69, La at 2.76, La at 2.93 Å"}], "other_minima": [{"uncorrected_energy_over_this_in_hse06_ev": 0.09, "unpaired_electrons": 4}], "unpaired_electrons_tried_in_either_method": [0, 2, 4], "starts": {"HSE06": 2, "r²SCAN": 16}, "largest_force_ev_per_angstrom": 0.042, "relaxed_positions_of_atoms_that_moved_over_0.15_angstrom": {"La1": [8.45, 5.3, 1.46], "La2": [9.52, 12.15, 7.81], "La3": [2.14, 3.47, 6.99], "La6": [8.01, 1.79, 11.37], "La7": [10.67, 0.71, 4.87], "La8": [6.1, 7.78, 11.15], "La9": [8.27, 8.42, 8.28], "La12": [4.92, 3.49, 3.94], "La13": [8.44, 4.87, 9.48], "La15": [9.44, 9.51, 5.0], "La16": [1.07, 3.98, 10.41], "La19": [7.76, 5.72, 5.05], "La20": [7.52, 12.43, 4.81], "La21": [10.43, 7.24, 11.34], "La25": [5.21, 6.72, 2.23], "La28": [4.63, 4.34, 10.69], "La29": [5.97, 11.72, 1.92], "La30": [2.86, 10.26, 2.95], "La32": [8.13, 10.76, 11.07], "La34": [10.44, 11.58, 1.34], "La35": [8.13, 8.87, 1.73], "La36": [10.49, 2.79, 7.65], "La37": [-0.24, 4.32, 4.06], "O45": [11.57, 0.62, 2.68], "O46": [8.34, 8.45, 11.39], "O47": [9.79, 7.3, 1.26], "O48": [8.18, 11.16, 1.06], "O50": [7.11, 7.65, 3.64], "O51": [9.47, 5.27, 3.63], "O52": [9.74, 6.76, 9.16], "O53": [2.85, 3.63, -0.64], "O56": [3.99, 5.75, 12.55], "O57": [7.47, 10.41, 3.72], "O59": [12.0, 2.29, 10.92], "O61": [9.0, 4.04, 11.57], "O65": [4.19, 7.09, 9.72], "O66": [11.16, 9.83, -0.15], "O70": [14.07, 14.46, 7.27], "O71": [5.33, 10.28, 0.26], "O72": [6.35, 9.7, 9.43], "O73": [6.58, 4.88, 2.98], "O74": [6.29, 1.36, 3.58], "O77": [6.54, 0.98, 0.98], "O79": [8.77, 1.1, 6.48], "O83": [6.97, 6.67, 9.31], "O87": [8.75, 0.61, 3.44], "O88": [9.77, -0.54, 12.23], "O89": [9.96, 7.96, 6.49], "O90": [10.66, 11.38, 5.6], "O94": [8.75, 2.17, 9.12], "O95": [4.17, 8.42, 3.55], "O96": [7.91, 10.74, 6.62], "O97": [8.68, 2.57, 1.45], "O98": [4.89, 11.33, 4.08], "O99": [2.13, 9.39, 0.93], "O101": [9.67, 10.24, 9.23], "O102": [11.83, 4.44, 8.42], "O103": [2.99, 4.26, 9.0], "Fe105": [7.61, 1.47, 2.35]}}, {"charge": "0", "unpaired_electrons": 5, "carriers": "on or beside the defect", "lowest_of_the_charges_tried_at_fermi_levels": "above 1.16 eV and below 2.66 eV", "formation_energy_in_r2scan_ev": 5.44, "bonds_of_the_added_Fe": "O at 1.89, O at 1.91, O at 1.93, O at 1.95 Å", "atoms_with_most_spin": [{"atom": "Fe105", "spin": 4.18}, {"atom": "O97", "spin": 0.2, "from_the_added_atom_angstrom": 1.9, "bonds": "Fe at 1.89, La at 2.52, La at 2.57, La at 2.61 Å"}, {"atom": "O77", "spin": 0.19, "from_the_added_atom_angstrom": 1.9, "bonds": "Fe at 1.95, La at 2.51, La at 2.54, La at 2.77, La at 2.86 Å"}, {"atom": "O87", "spin": 0.19, "from_the_added_atom_angstrom": 1.9, "bonds": "Fe at 1.91, La at 2.35, La at 2.46, La at 2.62 Å"}], "other_minima": [{"uncorrected_energy_over_this_in_hse06_ev": 0.24, "unpaired_electrons": 5}, {"uncorrected_energy_over_this_in_hse06_ev": 0.75, "unpaired_electrons": 3}], "unpaired_electrons_tried_in_either_method": [1, 3, 5], "starts": {"HSE06": 3, "r²SCAN": 18}, "largest_force_ev_per_angstrom": 0.031, "relaxed_positions_of_atoms_that_moved_over_0.15_angstrom": {"La1": [8.46, 5.26, 1.46], "La2": [9.51, 12.15, 7.81], "La3": [2.13, 3.48, 7.0], "La5": [4.34, 1.88, 0.21], "La6": [8.03, 1.81, 11.38], "La7": [10.65, 0.69, 4.87], "La8": [6.1, 7.78, 11.17], "La9": [8.26, 8.45, 8.3], "La11": [5.85, 9.04, 5.05], "La12": [4.93, 3.46, 3.96], "La13": [8.44, 4.88, 9.46], "La15": [9.44, 9.54, 5.03], "La16": [1.06, 3.99, 10.42], "La19": [7.76, 5.73, 5.06], "La20": [7.52, 12.47, 4.76], "La21": [10.4, 7.23, 11.34], "La25": [5.21, 6.72, 2.25], "La28": [4.63, 4.33, 10.71], "La29": [6.01, 11.75, 1.9], "La30": [2.88, 10.27, 2.96], "La32": [8.1, 10.79, 11.1], "La34": [10.43, 11.56, 1.36], "La36": [10.48, 2.79, 7.64], "La37": [-0.24, 4.33, 4.08], "O45": [11.57, 0.63, 2.68], "O46": [8.33, 8.45, 11.31], "O47": [9.8, 7.29, 1.26], "O48": [8.19, 11.06, 1.05], "O50": [7.09, 7.65, 3.67], "O51": [9.47, 5.3, 3.65], "O52": [9.73, 6.78, 9.15], "O53": [2.86, 3.63, -0.64], "O56": [3.99, 5.75, 12.56], "O57": [7.47, 10.4, 3.74], "O59": [11.98, 2.31, 10.95], "O61": [9.0, 4.12, 11.53], "O65": [4.18, 7.1, 9.74], "O66": [11.17, 9.8, -0.15], "O69": [6.94, 7.44, 6.54], "O70": [14.07, 14.47, 7.29], "O71": [5.32, 10.3, 0.26], "O72": [6.3, 9.71, 9.41], "O73": [6.58, 4.89, 3.0], "O74": [6.27, 1.44, 3.7], "O75": [7.24, -0.12, 10.09], "O77": [6.5, 0.82, 0.95], "O78": [5.97, 2.68, 11.66], "O79": [8.77, 1.11, 6.49], "O87": [8.76, 0.42, 3.49], "O89": [9.95, 7.97, 6.5], "O90": [10.68, 11.39, 5.63], "O94": [8.76, 2.19, 9.12], "O95": [4.18, 8.42, 3.57], "O96": [7.91, 10.74, 6.64], "O97": [8.73, 2.71, 1.4], "O98": [4.89, 11.34, 4.09], "O99": [2.14, 9.4, 0.93], "O101": [9.66, 10.27, 9.24], "O102": [11.83, 4.44, 8.42], "O103": [2.99, 4.27, 9.0], "Fe105": [7.65, 1.5, 2.36]}}, {"charge": "−1", "unpaired_electrons": 4, "carriers": "on or beside the defect", "lowest_of_the_charges_tried_at_fermi_levels": "above 2.66 eV and below 3.97 eV", "formation_energy_in_r2scan_ev": 7.56, "correction_included_in_hse06_ev": 0.21, "bonds_of_the_added_Fe": "O at 1.93, O at 1.93, O at 1.93 Å", "atoms_with_most_spin": [{"atom": "Fe105", "spin": 3.65}, {"atom": "O87", "spin": 0.12, "from_the_added_atom_angstrom": 1.9, "bonds": "Fe at 1.93, La at 2.29, La at 2.47, La at 2.50 Å"}, {"atom": "O74", "spin": 0.1, "from_the_added_atom_angstrom": 1.9, "bonds": "Fe at 1.93, La at 2.45, La at 2.52, La at 2.56 Å"}], "unpaired_electrons_tried_in_either_method": [0, 2, 4], "starts": {"HSE06": 2, "r²SCAN": 19}, "largest_force_ev_per_angstrom": 0.019, "relaxed_positions_of_atoms_that_moved_over_0.15_angstrom": {"La1": [8.58, 5.34, 1.44], "La5": [4.18, 1.88, 0.12], "La6": [7.82, 1.51, 11.48], "La9": [8.24, 8.38, 8.27], "La11": [5.86, 9.03, 5.04], "La12": [4.93, 3.44, 3.96], "La13": [8.4, 4.87, 9.58], "La15": [9.48, 9.5, 5.01], "La17": [1.91, 1.38, 3.19], "La18": [6.9, 2.6, 7.46], "La19": [7.76, 5.68, 5.06], "La20": [7.57, 12.45, 4.74], "La21": [10.35, 7.16, 11.38], "La25": [5.26, 6.67, 2.26], "La29": [6.04, 11.98, 1.75], "La32": [8.03, 10.7, 11.07], "La34": [10.36, 11.67, 1.38], "La36": [10.36, 2.79, 7.73], "La37": [-0.22, 4.34, 4.09], "O46": [8.27, 8.41, 11.43], "O48": [8.14, 11.16, 1.06], "O50": [7.1, 7.62, 3.66], "O51": [9.49, 5.29, 3.64], "O52": [9.69, 6.75, 9.14], "O56": [4.01, 5.78, 12.55], "O57": [7.54, 10.37, 3.81], "O59": [11.88, 2.26, 10.88], "O60": [3.68, 10.87, 7.14], "O61": [9.62, 4.79, 11.53], "O63": [3.21, -0.14, 1.97], "O69": [6.93, 7.4, 6.51], "O70": [14.09, 14.34, 7.23], "O71": [5.3, 10.22, 0.3], "O72": [6.25, 9.67, 9.44], "O73": [6.62, 4.85, 3.02], "O74": [6.29, 1.42, 3.66], "O75": [7.28, -0.22, 9.95], "O77": [6.13, 0.61, 0.41], "O80": [3.66, -0.35, 10.71], "O87": [8.85, 0.46, 3.72], "O88": [9.68, -0.52, 12.2], "O89": [9.93, 7.87, 6.46], "O90": [10.73, 11.34, 5.65], "O95": [4.21, 8.4, 3.56], "O96": [7.97, 10.63, 6.64], "O97": [8.79, 2.77, 1.29], "O98": [4.94, 11.38, 3.98], "O100": [10.22, 9.8, 2.82], "O102": [11.76, 4.42, 8.42], "Fe105": [7.93, 1.85, 2.75]}}, {"charge": "−2", "unpaired_electrons": 3, "carriers": "on or beside the defect", "lowest_of_the_charges_tried_at_fermi_levels": "above 3.97 eV", "formation_energy_in_r2scan_ev": 10.61, "correction_included_in_hse06_ev": 0.5, "bonds_of_the_added_Fe": "O at 1.83, O at 1.84 Å", "atoms_with_most_spin": [{"atom": "Fe105", "spin": 2.99}], "other_minima": [{"uncorrected_energy_over_this_in_hse06_ev": 0.54, "unpaired_electrons": 5, "carriers": "some trapped elsewhere in the film"}], "unpaired_electrons_tried_in_either_method": [1, 3, 5], "starts": {"HSE06": 2, "r²SCAN": 16}, "largest_force_ev_per_angstrom": 0.014, "relaxed_positions_of_atoms_that_moved_over_0.15_angstrom": {"La1": [8.66, 5.4, 1.42], "La5": [4.16, 1.87, 0.12], "La6": [7.8, 1.52, 11.51], "La9": [8.25, 8.41, 8.27], "La12": [4.94, 3.35, 3.98], "La13": [8.4, 4.92, 9.62], "La14": [11.65, 6.98, 7.8], "La15": [9.46, 9.53, 5.02], "La16": [0.75, 3.88, 10.54], "La18": [6.86, 2.62, 7.52], "La19": [7.74, 5.66, 5.03], "La20": [7.59, 12.47, 4.88], "La21": [10.37, 7.24, 11.36], "La24": [11.81, 10.46, 10.41], "La32": [8.06, 10.71, 11.12], "La36": [10.31, 2.82, 7.82], "La37": [-0.21, 4.32, 4.09], "La38": [3.53, 0.19, 6.11], "O45": [11.53, 0.69, 2.76], "O46": [8.28, 8.42, 11.5], "O49": [2.98, 2.34, 5.12], "O50": [7.1, 7.61, 3.61], "O51": [9.52, 5.37, 3.66], "O52": [9.7, 6.77, 9.14], "O54": [0.3, 11.38, 8.17], "O55": [11.51, 2.8, 5.71], "O56": [4.0, 5.72, 12.54], "O57": [7.52, 10.41, 3.83], "O58": [8.68, 4.26, 7.2], "O59": [11.87, 2.14, 10.74], "O60": [3.62, 10.95, 7.23], "O61": [9.77, 4.86, 11.49], "O62": [6.05, 4.1, 8.97], "O70": [14.24, 14.35, 7.25], "O71": [5.36, 10.17, 0.43], "O72": [6.29, 9.66, 9.53], "O73": [6.62, 4.83, 3.05], "O74": [5.62, 1.04, 4.3], "O75": [7.33, -0.24, 10.0], "O77": [6.09, 0.6, 0.49], "O80": [3.72, -0.36, 10.73], "O81": [12.29, 7.7, 9.96], "O87": [8.71, 0.57, 3.81], "O88": [9.75, -0.52, 12.22], "O89": [9.99, 7.97, 6.52], "O90": [10.73, 11.38, 5.64], "O91": [5.91, 4.26, 6.02], "O94": [8.56, 2.45, 9.43], "O97": [8.94, 2.96, 1.1], "O98": [4.81, 11.08, 4.15], "O103": [2.69, 4.28, 9.1], "Fe105": [8.62, 1.95, 2.61]}}]}